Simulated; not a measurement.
{"formula": "HfRu2IrB", "space_group": "P4/mmm", "property": "orbital make-up of the electronic states", "method": {"name": "r²SCAN, with Löwdin's projections of the states", "program": "our DFT code", "known_error": "In our tests on 61 crystals, our DFT code and VASP agreed within 0.05 eV on a centre and 1 point on a share nine times in ten, but another choice of orbitals often changes a share by 10 to 60% of itself, and typically moves a centre by 0.1 eV, or by 0.3 for an early metal's d and 0.7 for a metal's p."}, "notes": ["Our DFT code projects the states on free atoms' orbitals, made orthogonal by Löwdin's method, and our own script averages over energy, so counts and shares are approximate.", "A shell's centre is the mean energy of the middle 80% of its filled states, over all its element's atoms, and its marks are the means around their 10% and 90% points. Its count includes its share of the bonds, so a formally empty shell has one too.", "Energies are from the Fermi level, and states are counted down to −12 eV, or −17 for Hf 5d and B 2p. A shell may have gaps between its marks, so its centre is a mean and needn't be a level. Weight in a distant band can pull a mark far out, and the centre too.", "Densities of states are of both spins, and are converged to about 5%, except beside narrow peaks and in dips. Those at the Fermi level are averaged over about 0.1 eV, so beside a steep edge they take in its tail.", "The rest of the states lies in shells that aren't named, such as most elements' outer s, or in no orbital, as between the atoms. Most metals' empty p shells aren't projected on, so their neighbours' counts and shares take in part of that weight.", "These states are calculated without spin–orbit coupling, which would split Hf 5d and Ir 5d."], "structure": {"cell": {"a": 4.11, "c": 4.07}, "sites": [["Hf", "1a", 0, 0, 0], ["Ru", "2e", 0, 0.5, 0.5], ["Ir", "1c", 0.5, 0.5, 0], ["B", "1d", 0.5, 0.5, 0.5]], "relaxed_in": "r²SCAN", "starting_structure": "a calculated one from the Alexandria database"}, "values": {"filled_shells": {"Hf 5d": {"electrons_per_atom": 2.7, "centre_eV": -3.0, "lower_mark_eV": -5.5, "upper_mark_eV": -1.1}, "Ru 4d": {"electrons_per_atom": 7.3, "centre_eV": -2.81, "lower_mark_eV": -5.8, "upper_mark_eV": -0.9}, "Ir 5d": {"electrons_per_atom": 7.8, "centre_eV": -3.72, "lower_mark_eV": -6.2, "upper_mark_eV": -1.3}, "B 2p": {"electrons_per_atom": 2.5, "centre_eV": -5.14, "lower_mark_eV": -7.5, "upper_mark_eV": -1.9}}, "states_at_the_fermi_level_per_eV_per_atom": 0.26, "mean_states_per_eV_per_atom_in_ranges_from_the_fermi_level": {"−1.5 to 0 eV": 0.83, "−0.3 to 0 eV": 0.27, "0 to 0.3 eV": 0.28, "0 to 1.5 eV": 0.27}, "shares_at_the_fermi_level_percent": {"Ru 4d": 72, "Ir 5d": 20, "Hf 5d": 2, "B 2p": 1, "the rest": 5}, "states_at_the_fermi_level_per_eV_per_atom_of_its_element": {"Hf 5d": 0.029, "Ru 4d": 0.47, "Ir 5d": 0.26, "B 2p": 0.009}}, "ground_state": {"method": "r²SCAN", "program": "our DFT code", "energy_above_hull_meV_per_atom": 4, "magnetic_order": "none"}, "notes_on_the_results": {"notes": ["Within 1.5 eV of the Fermi level the density of states, per eV and atom and averaged over about 0.1 eV, is highest (1.90) at −1.20 eV. It stays above half of that from −1.68 to −0.93 eV, which reaches beyond those 1.5 eV. Within 1.5 eV of the Fermi level it is lowest (0.032) at +1.30 eV."]}, "run_times": {"this_property": ["Our DFT code, r²SCAN single point with density of states (5 atoms, 9×9×9 k-mesh, 16×16×16 k-mesh for the density of states): 32 s on 4 vCPUs (AMD EPYC)."]}}